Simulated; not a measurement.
{"series": "Core levels after adsorption of Si(nPr)(OMe)3 on hydroxylated crystalline oxides", "what_changes": "the oxide", "about": "These values are gathered from the members' own records, and the series may have further members that aren't given here. A pair of members is compared in the methods that have both. The methods disagree on it if two put it in opposite orders, each by more than any stated margin, and it's otherwise too close to tell if one is within that margin. Signs are counted likewise. A percentage is null where the mean size is within the margin. Agreement between methods doesn't show that they're right.", "quantities": [{"quantity": "Si 2p3/2 binding energy from the clean face's vacuum level, in eV", "methods_and_checks": ["Plane-wave PAW DFT in VASP 6.6.1, as the difference of total energies with and without a core hole, corrected on a surface for the hole's periodic images. Each functional takes the same structure, which r²SCAN+rVV10 in our DFT code relaxed, mostly from a learned potential's proposal. Each element's binding energies are tied to one measured line, so the functionals' agreement on their size shows little, and it's their changes between members that test them. The runs have a frozen core, and on our test molecules r²SCAN's 2p shifts of Al, Si, P and S were on average 6 to 7% larger than all-electron PySCF's, by up to 0.6 eV, and some metals' were off by as large a share or more. A small shift whose initial- and final-state parts nearly cancel can be off by a larger one. A member with unlike atoms of an element gives the sort that its note names. Unless the quantity names an element, that atom can be of another element from one member to the next, as the one that binds comes first. Outside metals each face has its own zero, its vacuum level, so a change of binding energy between faces includes that of their potentials, and spectra wouldn't show it as it stands. Members can differ in their site and coverage, and their own records have the known errors."], "members": [{"member": "α-cristobalite SiO₂(101) with 4.9 single silanols per nm²", "note": "2p3/2 of Si in Si(nPr)(OMe)3 (which has no bond to the surface), bonded to 3 O and C; its sort is unchecked against measurements", "r²SCAN": 108.09, "HSE06": 108.13, "PBEsol": 107.95}, {"member": "hydroxylated anatase TiO₂(001), with 4.7 terminal OH per nm²", "note": "2p3/2 of Si in Si(nPr)(OMe)3, bonded to 3 O and C, and to O of the surface; its sort is unchecked against measurements", "r²SCAN": 107.41, "HSE06": 107.5, "PBEsol": 107.19}, {"member": "hydroxylated monoclinic ZrO₂(-111), with 4.5 bridging OH per nm²", "note": "2p3/2 of Si in Si(nPr)(OMe)3, bonded to 3 O and C, and to O of the surface; its sort is unchecked against measurements", "r²SCAN": 107.26, "HSE06": 107.35, "PBEsol": 107.07}, {"member": "hydroxylated monoclinic HfO₂(-111), with 2.3 terminal OH and 2.3 bridging OH per nm²", "note": "2p3/2 of Si in Si(nPr)(OMe)3, bonded to 3 O and C, and to O of the surface; its sort is unchecked against measurements", "r²SCAN": 107.08, "HSE06": 107.14, "PBEsol": 106.91}], "agreement": {"margin": 0.1, "all methods": {"on_each_member's_sign": {"agree": 4, "disagree": 0}, "on_each_pair's_order": {"agree": 6, "disagree": 0}}, "HSE06 against r²SCAN": {"on_each_member's_sign": {"agree": 4, "disagree": 0}, "on_each_pair's_order": {"agree": 6, "disagree": 0}, "mean_difference": 0.07, "mean_absolute_difference_as_percent_of_the_mean_size": 0.1, "mean_absolute_difference_in_changes_between_members_as_percent_of_their_mean_size": 5.7}, "PBEsol against r²SCAN": {"on_each_member's_sign": {"agree": 4, "disagree": 0}, "on_each_pair's_order": {"agree": 6, "disagree": 0}, "mean_difference": -0.18, "mean_absolute_difference_as_percent_of_the_mean_size": 0.2, "mean_absolute_difference_in_changes_between_members_as_percent_of_their_mean_size": 8.2}}}, {"quantity": "shift from free Si(nPr)(OMe)3's Si bonded to 3 O and C, in eV", "methods_and_checks": ["Plane-wave PAW DFT in VASP 6.6.1, as the difference of total energies with and without a core hole, corrected on a surface for the hole's periodic images. Each functional takes the same structure, which r²SCAN+rVV10 in our DFT code relaxed, mostly from a learned potential's proposal. Each element's binding energies are tied to one measured line, so the functionals' agreement on their size shows little, and it's their changes between members that test them. The runs have a frozen core, and on our test molecules r²SCAN's 2p shifts of Al, Si, P and S were on average 6 to 7% larger than all-electron PySCF's, by up to 0.6 eV, and some metals' were off by as large a share or more. A small shift whose initial- and final-state parts nearly cancel can be off by a larger one. A member with unlike atoms of an element gives the sort that its note names. Unless the quantity names an element, that atom can be of another element from one member to the next, as the one that binds comes first. Outside metals each face has its own zero, its vacuum level, so a change of binding energy between faces includes that of their potentials, and spectra wouldn't show it as it stands. Members can differ in their site and coverage, and their own records have the known errors."], "members": [{"member": "α-cristobalite SiO₂(101) with 4.9 single silanols per nm²", "note": "2p3/2 of Si in Si(nPr)(OMe)3 (which has no bond to the surface), bonded to 3 O and C; counted from free Si(nPr)(OMe)3's Si bonded to 3 O and C; its sort is unchecked against measurements", "r²SCAN": 0.96, "HSE06": 0.96, "PBEsol": 0.92}, {"member": "hydroxylated anatase TiO₂(001), with 4.7 terminal OH per nm²", "note": "2p3/2 of Si in Si(nPr)(OMe)3, bonded to 3 O and C, and to O of the surface; counted from free Si(nPr)(OMe)3's Si bonded to 3 O and C; its sort is unchecked against measurements", "r²SCAN": 0.28, "HSE06": 0.33, "PBEsol": 0.16}, {"member": "hydroxylated monoclinic ZrO₂(-111), with 4.5 bridging OH per nm²", "note": "2p3/2 of Si in Si(nPr)(OMe)3, bonded to 3 O and C, and to O of the surface; counted from free Si(nPr)(OMe)3's Si bonded to 3 O and C; its sort is unchecked against measurements", "r²SCAN": 0.13, "HSE06": 0.18, "PBEsol": 0.04}, {"member": "hydroxylated monoclinic HfO₂(-111), with 2.3 terminal OH and 2.3 bridging OH per nm²", "note": "2p3/2 of Si in Si(nPr)(OMe)3, bonded to 3 O and C, and to O of the surface; counted from free Si(nPr)(OMe)3's Si bonded to 3 O and C; its sort is unchecked against measurements", "r²SCAN": -0.05, "HSE06": -0.03, "PBEsol": -0.12}], "agreement": {"margin": 0.1, "all methods": {"on_each_member's_sign": {"agree": 2, "disagree": 0, "too_close_to_tell": 2}, "on_each_pair's_order": {"agree": 6, "disagree": 0}}, "HSE06 against r²SCAN": {"on_each_member's_sign": {"agree": 3, "disagree": 0, "too_close_to_tell": 1}, "on_each_pair's_order": {"agree": 6, "disagree": 0}, "mean_difference": 0.03, "mean_absolute_difference_as_percent_of_the_mean_size": 8.5, "mean_absolute_difference_in_changes_between_members_as_percent_of_their_mean_size": 5.7}, "PBEsol against r²SCAN": {"on_each_member's_sign": {"agree": 2, "disagree": 0, "too_close_to_tell": 2}, "on_each_pair's_order": {"agree": 6, "disagree": 0}, "mean_difference": -0.08, "mean_absolute_difference_as_percent_of_the_mean_size": 22.5, "mean_absolute_difference_in_changes_between_members_as_percent_of_their_mean_size": 8.2}}}, {"quantity": "O 1s binding energy from the clean face's vacuum level, in eV", "methods_and_checks": ["Plane-wave PAW DFT in VASP 6.6.1, as the difference of total energies with and without a core hole, corrected on a surface for the hole's periodic images. Each functional takes the same structure, which r²SCAN+rVV10 in our DFT code relaxed, mostly from a learned potential's proposal. Each element's binding energies are tied to one measured line, so the functionals' agreement on their size shows little, and it's their changes between members that test them. The runs have a frozen core, and on our test molecules r²SCAN's 2p shifts of Al, Si, P and S were on average 6 to 7% larger than all-electron PySCF's, by up to 0.6 eV, and some metals' were off by as large a share or more. A small shift whose initial- and final-state parts nearly cancel can be off by a larger one. A member with unlike atoms of an element gives the sort that its note names. Unless the quantity names an element, that atom can be of another element from one member to the next, as the one that binds comes first. Outside metals each face has its own zero, its vacuum level, so a change of binding energy between faces includes that of their potentials, and spectra wouldn't show it as it stands. Members can differ in their site and coverage, and their own records have the known errors."], "members": [{"member": "α-cristobalite SiO₂(101) with 4.9 single silanols per nm²", "note": "1s of O in Si(nPr)(OMe)3 (which has no bond to the surface), bonded to C and Si; its sort is unchecked against measurements", "r²SCAN": 538.55, "HSE06": 538.52, "PBEsol": 538.6}, {"member": "hydroxylated anatase TiO₂(001), with 4.7 terminal OH per nm²", "note": "1s of O in Si(nPr)(OMe)3, bonded to C and Si, and to Ti of the surface; its sort is unchecked against measurements", "r²SCAN": 537.63, "HSE06": 537.67, "PBEsol": 537.67}, {"member": "hydroxylated monoclinic ZrO₂(-111), with 4.5 bridging OH per nm²", "note": "1s of O in Si(nPr)(OMe)3, bonded to C and Si, and to Zr of the surface; its sort is unchecked against measurements", "r²SCAN": 537.43, "HSE06": 537.42, "PBEsol": 537.48}, {"member": "hydroxylated monoclinic HfO₂(-111), with 2.3 terminal OH and 2.3 bridging OH per nm²", "note": "1s of O in Si(nPr)(OMe)3, bonded to C and Si, and to Hf of the surface; its sort is unchecked against measurements", "r²SCAN": 537.02, "HSE06": 536.99, "PBEsol": 537.1}], "agreement": {"margin": 0.1, "all methods": {"on_each_member's_sign": {"agree": 4, "disagree": 0}, "on_each_pair's_order": {"agree": 6, "disagree": 0}}, "HSE06 against r²SCAN": {"on_each_member's_sign": {"agree": 4, "disagree": 0}, "on_each_pair's_order": {"agree": 6, "disagree": 0}, "mean_difference": -0.0075, "mean_absolute_difference_as_percent_of_the_mean_size": 0.0, "mean_absolute_difference_in_changes_between_members_as_percent_of_their_mean_size": 4.8}, "PBEsol against r²SCAN": {"on_each_member's_sign": {"agree": 4, "disagree": 0}, "on_each_pair's_order": {"agree": 6, "disagree": 0}, "mean_difference": 0.055, "mean_absolute_difference_as_percent_of_the_mean_size": 0.0, "mean_absolute_difference_in_changes_between_members_as_percent_of_their_mean_size": 2.5}}}, {"quantity": "shift from free Si(nPr)(OMe)3's O bonded to C and Si, in eV", "methods_and_checks": ["Plane-wave PAW DFT in VASP 6.6.1, as the difference of total energies with and without a core hole, corrected on a surface for the hole's periodic images. Each functional takes the same structure, which r²SCAN+rVV10 in our DFT code relaxed, mostly from a learned potential's proposal. Each element's binding energies are tied to one measured line, so the functionals' agreement on their size shows little, and it's their changes between members that test them. The runs have a frozen core, and on our test molecules r²SCAN's 2p shifts of Al, Si, P and S were on average 6 to 7% larger than all-electron PySCF's, by up to 0.6 eV, and some metals' were off by as large a share or more. A small shift whose initial- and final-state parts nearly cancel can be off by a larger one. A member with unlike atoms of an element gives the sort that its note names. Unless the quantity names an element, that atom can be of another element from one member to the next, as the one that binds comes first. Outside metals each face has its own zero, its vacuum level, so a change of binding energy between faces includes that of their potentials, and spectra wouldn't show it as it stands. Members can differ in their site and coverage, and their own records have the known errors."], "members": [{"member": "α-cristobalite SiO₂(101) with 4.9 single silanols per nm²", "note": "1s of O in Si(nPr)(OMe)3 (which has no bond to the surface), bonded to C and Si; counted from free Si(nPr)(OMe)3's O bonded to C and Si; its sort is unchecked against measurements", "r²SCAN": 0.76, "HSE06": 0.76, "PBEsol": 0.71}, {"member": "hydroxylated anatase TiO₂(001), with 4.7 terminal OH per nm²", "note": "1s of O in Si(nPr)(OMe)3, bonded to C and Si, and to Ti of the surface; counted from free Si(nPr)(OMe)3's O bonded to C and Si; its sort is unchecked against measurements", "r²SCAN": -0.18, "HSE06": -0.1, "PBEsol": -0.24}, {"member": "hydroxylated monoclinic ZrO₂(-111), with 4.5 bridging OH per nm²", "note": "1s of O in Si(nPr)(OMe)3, bonded to C and Si, and to Zr of the surface; counted from free Si(nPr)(OMe)3's O bonded to C and Si; its sort is unchecked against measurements", "r²SCAN": -0.36, "HSE06": -0.33, "PBEsol": -0.4}, {"member": "hydroxylated monoclinic HfO₂(-111), with 2.3 terminal OH and 2.3 bridging OH per nm²", "note": "1s of O in Si(nPr)(OMe)3, bonded to C and Si, and to Hf of the surface; counted from free Si(nPr)(OMe)3's O bonded to C and Si; its sort is unchecked against measurements", "r²SCAN": -0.78, "HSE06": -0.78, "PBEsol": -0.81}], "agreement": {"margin": 0.1, "all methods": {"on_each_member's_sign": {"agree": 3, "disagree": 0, "too_close_to_tell": 1}, "on_each_pair's_order": {"agree": 6, "disagree": 0}}, "HSE06 against r²SCAN": {"on_each_member's_sign": {"agree": 3, "disagree": 0, "too_close_to_tell": 1}, "on_each_pair's_order": {"agree": 6, "disagree": 0}, "mean_difference": 0.0275, "mean_absolute_difference_as_percent_of_the_mean_size": 5.3, "mean_absolute_difference_in_changes_between_members_as_percent_of_their_mean_size": 5.6}, "PBEsol against r²SCAN": {"on_each_member's_sign": {"agree": 4, "disagree": 0}, "on_each_pair's_order": {"agree": 6, "disagree": 0}, "mean_difference": -0.045, "mean_absolute_difference_as_percent_of_the_mean_size": 8.7, "mean_absolute_difference_in_changes_between_members_as_percent_of_their_mean_size": 2.1}}}, {"quantity": "C 1s binding energy from the clean face's vacuum level, in eV", "methods_and_checks": ["Plane-wave PAW DFT in VASP 6.6.1, as the difference of total energies with and without a core hole, corrected on a surface for the hole's periodic images. Each functional takes the same structure, which r²SCAN+rVV10 in our DFT code relaxed, mostly from a learned potential's proposal. Each element's binding energies are tied to one measured line, so the functionals' agreement on their size shows little, and it's their changes between members that test them. The runs have a frozen core, and on our test molecules r²SCAN's 2p shifts of Al, Si, P and S were on average 6 to 7% larger than all-electron PySCF's, by up to 0.6 eV, and some metals' were off by as large a share or more. A small shift whose initial- and final-state parts nearly cancel can be off by a larger one. A member with unlike atoms of an element gives the sort that its note names. Unless the quantity names an element, that atom can be of another element from one member to the next, as the one that binds comes first. Outside metals each face has its own zero, its vacuum level, so a change of binding energy between faces includes that of their potentials, and spectra wouldn't show it as it stands. Members can differ in their site and coverage, and their own records have the known errors."], "members": [{"member": "α-cristobalite SiO₂(101) with 4.9 single silanols per nm²", "note": "1s of C in Si(nPr)(OMe)3 (which has no bond to the surface), bonded to 3 H and O; its sort is unchecked against measurements", "r²SCAN": 292.46, "HSE06": 292.49, "PBEsol": 292.33}, {"member": "hydroxylated anatase TiO₂(001), with 4.7 terminal OH per nm²", "note": "1s of C in Si(nPr)(OMe)3, bonded to 3 H and O; its sort is unchecked against measurements", "r²SCAN": 291.97, "HSE06": 292.03, "PBEsol": 291.85}, {"member": "hydroxylated monoclinic ZrO₂(-111), with 4.5 bridging OH per nm²", "note": "1s of C in Si(nPr)(OMe)3, bonded to 3 H and O; its sort is unchecked against measurements", "r²SCAN": 291.7, "HSE06": 291.75, "PBEsol": 291.58}, {"member": "hydroxylated monoclinic HfO₂(-111), with 2.3 terminal OH and 2.3 bridging OH per nm²", "note": "1s of C in Si(nPr)(OMe)3, bonded to 3 H and O; its sort is unchecked against measurements", "r²SCAN": 291.28, "HSE06": 291.32, "PBEsol": 291.2}], "agreement": {"margin": 0.1, "all methods": {"on_each_member's_sign": {"agree": 4, "disagree": 0}, "on_each_pair's_order": {"agree": 6, "disagree": 0}}, "HSE06 against r²SCAN": {"on_each_member's_sign": {"agree": 4, "disagree": 0}, "on_each_pair's_order": {"agree": 6, "disagree": 0}, "mean_difference": 0.045, "mean_absolute_difference_as_percent_of_the_mean_size": 0.0, "mean_absolute_difference_in_changes_between_members_as_percent_of_their_mean_size": 2.6}, "PBEsol against r²SCAN": {"on_each_member's_sign": {"agree": 4, "disagree": 0}, "on_each_pair's_order": {"agree": 6, "disagree": 0}, "mean_difference": -0.112, "mean_absolute_difference_as_percent_of_the_mean_size": 0.0, "mean_absolute_difference_in_changes_between_members_as_percent_of_their_mean_size": 3.9}}}, {"quantity": "shift from free Si(nPr)(OMe)3's C bonded to 3 H and O, in eV", "methods_and_checks": ["Plane-wave PAW DFT in VASP 6.6.1, as the difference of total energies with and without a core hole, corrected on a surface for the hole's periodic images. Each functional takes the same structure, which r²SCAN+rVV10 in our DFT code relaxed, mostly from a learned potential's proposal. Each element's binding energies are tied to one measured line, so the functionals' agreement on their size shows little, and it's their changes between members that test them. The runs have a frozen core, and on our test molecules r²SCAN's 2p shifts of Al, Si, P and S were on average 6 to 7% larger than all-electron PySCF's, by up to 0.6 eV, and some metals' were off by as large a share or more. A small shift whose initial- and final-state parts nearly cancel can be off by a larger one. A member with unlike atoms of an element gives the sort that its note names. Unless the quantity names an element, that atom can be of another element from one member to the next, as the one that binds comes first. Outside metals each face has its own zero, its vacuum level, so a change of binding energy between faces includes that of their potentials, and spectra wouldn't show it as it stands. Members can differ in their site and coverage, and their own records have the known errors."], "members": [{"member": "α-cristobalite SiO₂(101) with 4.9 single silanols per nm²", "note": "1s of C in Si(nPr)(OMe)3 (which has no bond to the surface), bonded to 3 H and O; counted from free Si(nPr)(OMe)3's C bonded to 3 H and O (the mean of 3 such atoms, at 292.16 eV in r²SCAN, which lie from 292.09 to 292.29); its sort is unchecked against measurements", "r²SCAN": 0.3, "HSE06": 0.3, "PBEsol": 0.23}, {"member": "hydroxylated anatase TiO₂(001), with 4.7 terminal OH per nm²", "note": "1s of C in Si(nPr)(OMe)3, bonded to 3 H and O; counted from free Si(nPr)(OMe)3's C bonded to 3 H and O (the mean of 3 such atoms, at 292.16 eV in r²SCAN, which lie from 292.09 to 292.29); its sort is unchecked against measurements", "r²SCAN": -0.19, "HSE06": -0.16, "PBEsol": -0.26}, {"member": "hydroxylated monoclinic ZrO₂(-111), with 4.5 bridging OH per nm²", "note": "1s of C in Si(nPr)(OMe)3, bonded to 3 H and O; counted from free Si(nPr)(OMe)3's C bonded to 3 H and O (the mean of 3 such atoms, at 292.16 eV in r²SCAN, which lie from 292.09 to 292.29); its sort is unchecked against measurements", "r²SCAN": -0.47, "HSE06": -0.44, "PBEsol": -0.52}, {"member": "hydroxylated monoclinic HfO₂(-111), with 2.3 terminal OH and 2.3 bridging OH per nm²", "note": "1s of C in Si(nPr)(OMe)3, bonded to 3 H and O; counted from free Si(nPr)(OMe)3's C bonded to 3 H and O (the mean of 3 such atoms, at 292.16 eV in r²SCAN, which lie from 292.09 to 292.29); its sort is unchecked against measurements", "r²SCAN": -0.88, "HSE06": -0.87, "PBEsol": -0.9}], "agreement": {"margin": 0.1, "all methods": {"on_each_member's_sign": {"agree": 4, "disagree": 0}, "on_each_pair's_order": {"agree": 6, "disagree": 0}}, "HSE06 against r²SCAN": {"on_each_member's_sign": {"agree": 4, "disagree": 0}, "on_each_pair's_order": {"agree": 6, "disagree": 0}, "mean_difference": 0.0175, "mean_absolute_difference_as_percent_of_the_mean_size": 3.8, "mean_absolute_difference_in_changes_between_members_as_percent_of_their_mean_size": 2.9}, "PBEsol against r²SCAN": {"on_each_member's_sign": {"agree": 4, "disagree": 0}, "on_each_pair's_order": {"agree": 6, "disagree": 0}, "mean_difference": -0.0525, "mean_absolute_difference_as_percent_of_the_mean_size": 11.4, "mean_absolute_difference_in_changes_between_members_as_percent_of_their_mean_size": 4.5}}}, {"quantity": "shift from free Si(nPr)(OMe)3's C bonded to 2 H, C and Si, in eV", "methods_and_checks": ["Plane-wave PAW DFT in VASP 6.6.1, as the difference of total energies with and without a core hole, corrected on a surface for the hole's periodic images. Each functional takes the same structure, which r²SCAN+rVV10 in our DFT code relaxed, mostly from a learned potential's proposal. Each element's binding energies are tied to one measured line, so the functionals' agreement on their size shows little, and it's their changes between members that test them. The runs have a frozen core, and on our test molecules r²SCAN's 2p shifts of Al, Si, P and S were on average 6 to 7% larger than all-electron PySCF's, by up to 0.6 eV, and some metals' were off by as large a share or more. A small shift whose initial- and final-state parts nearly cancel can be off by a larger one. A member with unlike atoms of an element gives the sort that its note names. Unless the quantity names an element, that atom can be of another element from one member to the next, as the one that binds comes first. Outside metals each face has its own zero, its vacuum level, so a change of binding energy between faces includes that of their potentials, and spectra wouldn't show it as it stands. Members can differ in their site and coverage, and their own records have the known errors."], "members": [{"member": "α-cristobalite SiO₂(101) with 4.9 single silanols per nm²", "note": "1s of C in Si(nPr)(OMe)3 (which has no bond to the surface), bonded to 2 H, C and Si; counted from free Si(nPr)(OMe)3's C bonded to 2 H, C and Si; its sort is unchecked against measurements", "r²SCAN": 0.77, "HSE06": 0.78, "PBEsol": 0.73}, {"member": "hydroxylated anatase TiO₂(001), with 4.7 terminal OH per nm²", "note": "1s of C in Si(nPr)(OMe)3, bonded to 2 H, C and Si; counted from free Si(nPr)(OMe)3's C bonded to 2 H, C and Si; its sort is unchecked against measurements", "r²SCAN": -0.31, "HSE06": -0.27, "PBEsol": -0.36}, {"member": "hydroxylated monoclinic ZrO₂(-111), with 4.5 bridging OH per nm²", "note": "1s of C in Si(nPr)(OMe)3, bonded to 2 H, C and Si; counted from free Si(nPr)(OMe)3's C bonded to 2 H, C and Si; its sort is unchecked against measurements", "r²SCAN": -0.6, "HSE06": -0.57, "PBEsol": -0.63}, {"member": "hydroxylated monoclinic HfO₂(-111), with 2.3 terminal OH and 2.3 bridging OH per nm²", "note": "1s of C in Si(nPr)(OMe)3, bonded to 2 H, C and Si; counted from free Si(nPr)(OMe)3's C bonded to 2 H, C and Si; its sort is unchecked against measurements", "r²SCAN": -0.9, "HSE06": -0.89, "PBEsol": -0.92}], "agreement": {"margin": 0.1, "all methods": {"on_each_member's_sign": {"agree": 4, "disagree": 0}, "on_each_pair's_order": {"agree": 6, "disagree": 0}}, "HSE06 against r²SCAN": {"on_each_member's_sign": {"agree": 4, "disagree": 0}, "on_each_pair's_order": {"agree": 6, "disagree": 0}, "mean_difference": 0.0225, "mean_absolute_difference_as_percent_of_the_mean_size": 3.5, "mean_absolute_difference_in_changes_between_members_as_percent_of_their_mean_size": 2.1}, "PBEsol against r²SCAN": {"on_each_member's_sign": {"agree": 4, "disagree": 0}, "on_each_pair's_order": {"agree": 6, "disagree": 0}, "mean_difference": -0.035, "mean_absolute_difference_as_percent_of_the_mean_size": 5.4, "mean_absolute_difference_in_changes_between_members_as_percent_of_their_mean_size": 1.9}}}, {"quantity": "shift from free Si(nPr)(OMe)3's C bonded to 2 H and 2 C, in eV", "methods_and_checks": ["Plane-wave PAW DFT in VASP 6.6.1, as the difference of total energies with and without a core hole, corrected on a surface for the hole's periodic images. Each functional takes the same structure, which r²SCAN+rVV10 in our DFT code relaxed, mostly from a learned potential's proposal. Each element's binding energies are tied to one measured line, so the functionals' agreement on their size shows little, and it's their changes between members that test them. The runs have a frozen core, and on our test molecules r²SCAN's 2p shifts of Al, Si, P and S were on average 6 to 7% larger than all-electron PySCF's, by up to 0.6 eV, and some metals' were off by as large a share or more. A small shift whose initial- and final-state parts nearly cancel can be off by a larger one. A member with unlike atoms of an element gives the sort that its note names. Unless the quantity names an element, that atom can be of another element from one member to the next, as the one that binds comes first. Outside metals each face has its own zero, its vacuum level, so a change of binding energy between faces includes that of their potentials, and spectra wouldn't show it as it stands. Members can differ in their site and coverage, and their own records have the known errors."], "members": [{"member": "α-cristobalite SiO₂(101) with 4.9 single silanols per nm²", "note": "1s of C in Si(nPr)(OMe)3 (which has no bond to the surface), bonded to 2 H and 2 C; counted from free Si(nPr)(OMe)3's C bonded to 2 H and 2 C; its sort is unchecked against measurements", "r²SCAN": 0.63, "HSE06": 0.64, "PBEsol": 0.6}, {"member": "hydroxylated anatase TiO₂(001), with 4.7 terminal OH per nm²", "note": "1s of C in Si(nPr)(OMe)3, bonded to 2 H and 2 C; counted from free Si(nPr)(OMe)3's C bonded to 2 H and 2 C; its sort is unchecked against measurements", "r²SCAN": -0.56, "HSE06": -0.52, "PBEsol": -0.63}, {"member": "hydroxylated monoclinic ZrO₂(-111), with 4.5 bridging OH per nm²", "note": "1s of C in Si(nPr)(OMe)3, bonded to 2 H and 2 C; counted from free Si(nPr)(OMe)3's C bonded to 2 H and 2 C; its sort is unchecked against measurements", "r²SCAN": -0.39, "HSE06": -0.36, "PBEsol": -0.41}, {"member": "hydroxylated monoclinic HfO₂(-111), with 2.3 terminal OH and 2.3 bridging OH per nm²", "note": "1s of C in Si(nPr)(OMe)3, bonded to 2 H and 2 C; counted from free Si(nPr)(OMe)3's C bonded to 2 H and 2 C; its sort is unchecked against measurements", "r²SCAN": -1.24, "HSE06": -1.23, "PBEsol": -1.28}], "agreement": {"margin": 0.1, "all methods": {"on_each_member's_sign": {"agree": 4, "disagree": 0}, "on_each_pair's_order": {"agree": 6, "disagree": 0}}, "HSE06 against r²SCAN": {"on_each_member's_sign": {"agree": 4, "disagree": 0}, "on_each_pair's_order": {"agree": 6, "disagree": 0}, "mean_difference": 0.0225, "mean_absolute_difference_as_percent_of_the_mean_size": 3.2, "mean_absolute_difference_in_changes_between_members_as_percent_of_their_mean_size": 1.9}, "PBEsol against r²SCAN": {"on_each_member's_sign": {"agree": 4, "disagree": 0}, "on_each_pair's_order": {"agree": 6, "disagree": 0}, "mean_difference": -0.04, "mean_absolute_difference_as_percent_of_the_mean_size": 5.7, "mean_absolute_difference_in_changes_between_members_as_percent_of_their_mean_size": 2.8}}}, {"quantity": "shift from free Si(nPr)(OMe)3's C bonded to 3 H and C, in eV", "methods_and_checks": ["Plane-wave PAW DFT in VASP 6.6.1, as the difference of total energies with and without a core hole, corrected on a surface for the hole's periodic images. Each functional takes the same structure, which r²SCAN+rVV10 in our DFT code relaxed, mostly from a learned potential's proposal. Each element's binding energies are tied to one measured line, so the functionals' agreement on their size shows little, and it's their changes between members that test them. The runs have a frozen core, and on our test molecules r²SCAN's 2p shifts of Al, Si, P and S were on average 6 to 7% larger than all-electron PySCF's, by up to 0.6 eV, and some metals' were off by as large a share or more. A small shift whose initial- and final-state parts nearly cancel can be off by a larger one. A member with unlike atoms of an element gives the sort that its note names. Unless the quantity names an element, that atom can be of another element from one member to the next, as the one that binds comes first. Outside metals each face has its own zero, its vacuum level, so a change of binding energy between faces includes that of their potentials, and spectra wouldn't show it as it stands. Members can differ in their site and coverage, and their own records have the known errors."], "members": [{"member": "α-cristobalite SiO₂(101) with 4.9 single silanols per nm²", "note": "1s of C in Si(nPr)(OMe)3 (which has no bond to the surface), bonded to 3 H and C; counted from free Si(nPr)(OMe)3's C bonded to 3 H and C; its sort is unchecked against measurements", "r²SCAN": 0.63, "HSE06": 0.64, "PBEsol": 0.6}, {"member": "hydroxylated anatase TiO₂(001), with 4.7 terminal OH per nm²", "note": "1s of C in Si(nPr)(OMe)3, bonded to 3 H and C; counted from free Si(nPr)(OMe)3's C bonded to 3 H and C; its sort is unchecked against measurements", "r²SCAN": -0.24, "HSE06": -0.2, "PBEsol": -0.3}, {"member": "hydroxylated monoclinic ZrO₂(-111), with 4.5 bridging OH per nm²", "note": "1s of C in Si(nPr)(OMe)3, bonded to 3 H and C; counted from free Si(nPr)(OMe)3's C bonded to 3 H and C; its sort is unchecked against measurements", "r²SCAN": -0.11, "HSE06": -0.07, "PBEsol": -0.15}, {"member": "hydroxylated monoclinic HfO₂(-111), with 2.3 terminal OH and 2.3 bridging OH per nm²", "note": "1s of C in Si(nPr)(OMe)3, bonded to 3 H and C; counted from free Si(nPr)(OMe)3's C bonded to 3 H and C; its sort is unchecked against measurements", "r²SCAN": -0.62, "HSE06": -0.61, "PBEsol": -0.66}], "agreement": {"margin": 0.1, "all methods": {"on_each_member's_sign": {"agree": 3, "disagree": 0, "too_close_to_tell": 1}, "on_each_pair's_order": {"agree": 6, "disagree": 0}}, "HSE06 against r²SCAN": {"on_each_member's_sign": {"agree": 3, "disagree": 0, "too_close_to_tell": 1}, "on_each_pair's_order": {"agree": 6, "disagree": 0}, "mean_difference": 0.025, "mean_absolute_difference_as_percent_of_the_mean_size": 6.2, "mean_absolute_difference_in_changes_between_members_as_percent_of_their_mean_size": 3.1}, "PBEsol against r²SCAN": {"on_each_member's_sign": {"agree": 4, "disagree": 0}, "on_each_pair's_order": {"agree": 6, "disagree": 0}, "mean_difference": -0.0425, "mean_absolute_difference_as_percent_of_the_mean_size": 10.6, "mean_absolute_difference_in_changes_between_members_as_percent_of_their_mean_size": 2.3}}}, {"quantity": "shift from the substrate's own line, of a surface atom that the species has changed, in eV", "methods_and_checks": ["Plane-wave PAW DFT in VASP 6.6.1, as the difference of total energies with and without a core hole, corrected on a surface for the hole's periodic images. Each functional takes the same structure, which r²SCAN+rVV10 in our DFT code relaxed, mostly from a learned potential's proposal. Each element's binding energies are tied to one measured line, so the functionals' agreement on their size shows little, and it's their changes between members that test them. The runs have a frozen core, and on our test molecules r²SCAN's 2p shifts of Al, Si, P and S were on average 6 to 7% larger than all-electron PySCF's, by up to 0.6 eV, and some metals' were off by as large a share or more. A small shift whose initial- and final-state parts nearly cancel can be off by a larger one. A member with unlike atoms of an element gives the sort that its note names. Unless the quantity names an element, that atom can be of another element from one member to the next, as the one that binds comes first. Outside metals each face has its own zero, its vacuum level, so a change of binding energy between faces includes that of their potentials, and spectra wouldn't show it as it stands. Members can differ in their site and coverage, and their own records have the known errors."], "members": [{"member": "hydroxylated anatase TiO₂(001), with 4.7 terminal OH per nm²", "note": "2p3/2 of surface Ti bonded to 5 O, and to O of the species; its own record has a doubt; its sort is unchecked against measurements. Its energy was slow to settle, probably as electrons drifted into a level that the hole pulls down, so every functional's value may include some or all of that transfer.", "HSE06": -0.1, "PBEsol": -0.08}, {"member": "hydroxylated monoclinic ZrO₂(-111), with 4.5 bridging OH per nm²", "note": "3d5/2 of surface Zr bonded to 6 O, and to O of the species; its sort is unchecked against measurements", "r²SCAN": 0.05, "HSE06": 0.07, "PBEsol": 0.05}, {"member": "hydroxylated monoclinic HfO₂(-111), with 2.3 terminal OH and 2.3 bridging OH per nm²", "note": "4f7/2 of surface Hf bonded to 6 O, and to O of the species; its sort is unchecked against measurements", "HSE06": 0.1, "PBEsol": 0.08}]}]}